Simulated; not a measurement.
{"material": "amorphous SiO₂/largely crystalline HfO₂ with an oxide layer of 50% La and 50% Sc", "family": "dipole layers between amorphous silica and largely crystalline hafnia", "design": {"dopant": "La", "codopant": "Sc", "share": 50}, "added_cations_1e14_per_cm2": {"La": 3.63, "Sc": 3.63}, "method": "Learned potentials made this structure. NEP89 quenched the two films, and PET-MAD relaxed them, and then, with every mass set to 25 u, melted the middle of the stack at 5000 K, held it at 3200 K for 4.5 ps, cooled it to 1400 K in 9 ps and then to 100 K, and relaxed it. r²SCAN at 500 eV (PAW, Γ point, dipole correction) then relaxed it for up to 12 steps, towards 0.12 eV/Å. Atoms tagged 0 stayed where the potentials put them, and those tagged 2 moved as one body. The undoped stacks' and crystalline oxides' values were calculated beforehand in the DFT code, with the same PAW files. A threshold shift is the vacuum step of a blank, which is the same stack with a layer of HfO₂, less this stack's.", "check_against_measurements": "This method missed its check: for six elements, differences between mean shifts were 0.32 V off, where 0.25 was allowed and predicting no change gives 0.44. That supports a large change's direction, and not its size. The other quantities are unchecked. Measured with Sc alone, in other stacks: −0.05 V for a whole film of its oxide, with fixed charge taken out (Adachi et al., ECS Transactions 11(4), 157, 2007).", "limits": "There is no silicon channel, gate metal or fixed charge, and the layer was put at the interface by hand. The potentials have no explicit long-range electrostatics. PET-MAD's energies favour large dipoles more than r²SCAN's do, so it probably exaggerates differences between layers. The slab's free faces can set its gap. The melt's height is fixed by an assumed volume for each oxide, which the added thickness mostly repeats.", "note": "This is one small glass. Its step scatters from glass to glass by 0.6 to 1.2 V, depending on the layer, so only the mean of many is a prediction. A state's shares are as the DFT code divides it among the atoms, and another division would give other shares.", "zero_of_the_shifts": "The blank only adds HfO₂ to HfO₂, which should shift nothing, yet its vacuum step lies 0.26 ± 0.05 V from that of the stack with no layer, for an unknown cause. So the zero of these shifts is unsure by about that much, and those from the blank were mostly more negative than the measured ones.", "threshold_shift_of_all_cells_V": {"mean": -0.437, "standard_error": 0.065, "cells": 128, "mean_from_the_stack_with_no_layer": -0.172}, "r2SCAN": {"vacuum_step_hafnia_less_silica_eV": -0.73, "slab_gap_eV": 3.664, "highest_filled_state_shares": {"O": 0.95, "Si": 0.0, "Hf": 0.05, "Sc": 0.0, "La": 0.0}, "lowest_empty_state_shares": {"O": 0.36, "Si": 0.01, "Hf": 0.04, "Sc": 0.02, "La": 0.57}, "threshold_shift_V": -1.656, "largest_force_left_eV_per_angstrom": 0.116, "dopants": {"La": {"effective_coordination_number": 3.72, "oxygen_bond_angstrom": 2.312, "share_of_its_oxygens_on_Si": 0.59, "share_of_its_oxygens_on_Hf": 0.65}, "Sc": {"effective_coordination_number": 5.21, "oxygen_bond_angstrom": 2.088, "share_of_its_oxygens_on_Si": 0.16, "share_of_its_oxygens_on_Hf": 0.84}}, "Si_O_Si_bridges": 42, "oxygens_on_one_Si": 12, "O_O_bonds": 0}, "structure_from_the_learned_potentials": {"cell_angstrom": [10.5, 10.5, 29.0], "elements": "O Si Si Si O O O Si O O O Si Si O Si O Si Si Si O Si O O Si O O O Si Si O O O O O Si O O Si O O Si O O O O Si O O Si O O O O Si O Si O O O Si Si O O Si O O O O O O O O Hf O O Hf O O O O Hf O O Hf Hf O Hf O O O Hf O Hf O O O O O Hf O Hf O O O Hf O O Hf O O Hf Hf O O Hf O O O O Hf Hf O O O O Hf O Hf O O Hf O O O Hf O O O Hf O Hf O O Hf O Sc O O Sc La O O La La O O La O Sc O O O O Sc", "tags": "11100011111001000110111001011001110001011000001100101011000001110010000121212211121221122211111221212111221211112122221122111122221211222222112111111111111111111111", "positions_angstrom": [[6.044, 1.897, 12.716], [3.113, 4.618, 11.258], [6.449, 7.359, 9.207], [1.159, 3.825, 5.982], [6.919, 7.622, 5.998], [6.469, 1.469, 6.219], [10.11, 4.107, 9.887], [10.355, 4.326, 11.466], [9.764, 0.931, 10.04], [7.478, 0.068, 11.164], [3.531, 8.854, 11.301], [8.874, 3.632, 6.308], [10.361, 4.846, 8.483], [4.748, 4.699, 14.683], [3.841, 4.795, 5.786], [1.033, 4.197, 7.569], [7.846, 0.888, 6.897], [6.255, 1.209, 11.297], [4.365, 9.573, 10.097], [4.77, 3.497, 5.387], [8.255, 6.834, 11.691], [9.977, 3.002, 12.355], [3.488, 6.189, 11.399], [8.081, 8.376, 6.882], [1.217, 0.791, 8.219], [9.25, 8.054, 11.553], [1.856, 8.238, 7.4], [3.355, 7.561, 12.302], [0.483, 0.006, 9.409], [8.982, 2.022, 6.601], [10.392, 9.069, 8.851], [7.311, 6.952, 13.05], [5.514, 8.458, 9.905], [4.488, 7.462, 13.478], [2.26, 1.358, 7.116], [3.602, 4.779, 7.385], [3.718, 9.927, 8.609], [8.169, 1.008, 9.979], [2.317, 4.683, 5.194], [7.17, 2.276, 10.393], [1.242, 3.63, 15.617], [7.567, 8.204, 8.441], [1.594, 2.268, 5.967], [10.159, 4.002, 5.356], [4.715, 6.122, 5.464], [6.066, 3.047, 6.27], [3.871, 3.729, 12.404], [4.934, 0.507, 10.661], [0.318, 7.854, 7.875], [0.245, 6.421, 8.649], [1.375, 10.228, 10.694], [8.157, 9.908, 6.34], [10.269, 3.372, 14.936], [4.162, 3.597, 8.327], [1.477, 4.561, 11.521], [3.811, 3.532, 14.036], [7.372, 3.883, 5.746], [3.384, 2.216, 7.928], [7.768, 0.681, 8.482], [3.17, 9.232, 7.233], [5.41, 7.195, 6.474], [3.739, 4.022, 9.858], [7.233, 6.527, 10.399], [9.738, 2.295, 13.807], [5.585, 6.609, 7.989], [2.811, 0.039, 6.34], [8.174, 2.218, 14.262], [9.612, 7.793, 6.754], [8.996, 4.578, 7.63], [4.389, 8.449, 6.542], [5.712, 3.369, 7.842], [4.207, 2.08, 14.628], [4.206, 10.462, 23.378], [9.195, 5.429, 11.954], [5.678, 10.463, 21.993], [0.566, 1.854, 18.327], [2.913, 8.719, 23.75], [8.198, 6.961, 21.798], [5.569, 7.888, 16.051], [7.119, 8.656, 20.166], [0.605, 5.26, 18.456], [8.202, 3.462, 21.8], [9.528, 1.628, 19.658], [4.206, 3.462, 23.38], [6.79, 5.215, 22.284], [4.635, 3.485, 18.121], [6.101, 8.391, 14.304], [5.673, 6.963, 21.991], [0.107, 1.712, 23.801], [0.106, 8.713, 23.803], [5.766, 1.748, 18.326], [9.92, 6.906, 18.142], [8.509, 3.489, 19.722], [6.849, 10.358, 18.196], [1.805, 5.428, 20.111], [2.953, 10.463, 21.792], [5.354, 8.711, 23.806], [1.803, 8.701, 20.043], [9.458, 3.462, 23.381], [1.592, 2.213, 16.335], [1.54, 5.216, 22.279], [1.765, 1.591, 20.12], [0.27, 9.108, 16.214], [7.0, 1.744, 20.11], [1.543, 1.714, 22.277], [0.422, 6.965, 21.988], [4.322, 8.761, 19.464], [6.793, 1.712, 22.286], [9.82, 3.622, 17.93], [4.336, 1.63, 19.885], [3.108, 10.479, 19.597], [8.452, 6.96, 19.646], [5.678, 3.463, 21.994], [9.625, 5.186, 19.934], [1.542, 8.715, 22.276], [0.427, 10.464, 21.987], [0.104, 5.214, 23.803], [5.351, 5.214, 23.806], [1.321, 5.019, 16.422], [3.335, 3.446, 19.734], [9.456, 6.963, 23.38], [8.204, 10.456, 21.8], [4.358, 5.211, 20.053], [9.54, 9.059, 19.319], [4.489, 6.571, 17.942], [8.165, 10.465, 19.709], [2.951, 3.465, 21.796], [9.461, 10.46, 23.38], [8.164, 5.215, 23.754], [8.167, 1.715, 23.755], [6.258, 1.061, 14.553], [2.911, 5.218, 23.75], [1.938, 7.748, 13.051], [7.138, 5.178, 20.189], [6.791, 8.713, 22.284], [2.946, 6.972, 21.794], [0.425, 3.465, 21.988], [2.914, 1.715, 23.749], [4.203, 6.964, 23.379], [5.354, 1.712, 23.806], [0.618, 8.584, 18.167], [9.49, 1.216, 16.936], [8.164, 8.712, 23.756], [3.259, 6.956, 19.649], [7.089, 6.856, 18.237], [8.322, 3.064, 16.47], [10.36, 0.795, 13.95], [6.494, 1.869, 16.314], [9.395, 10.351, 15.608], [2.968, 0.388, 15.896], [1.632, 0.007, 18.062], [2.268, 3.889, 14.383], [6.951, 4.554, 13.638], [3.512, 6.376, 15.946], [7.69, 4.667, 15.519], [4.223, 0.407, 17.663], [0.376, 9.286, 12.402], [1.992, 7.037, 17.971], [5.893, 8.459, 18.19], [4.958, 10.054, 14.427], [1.773, 3.492, 18.517], [7.558, 9.887, 14.655], [7.213, 3.446, 18.184], [5.838, 5.14, 18.621]]}, "structure_after_r2SCAN": {"cell_angstrom": [10.5, 10.5, 29.0], "elements": "O Si Si Si O O O Si O O O Si Si O Si O Si Si Si O Si O O Si O O O Si Si O O O O O Si O O Si O O Si O O O O Si O O Si O O O O Si O Si O O O Si Si O O Si O O O O O O O O Hf O O Hf O O O O Hf O O Hf Hf O Hf O O O Hf O Hf O O O O O Hf O Hf O O O Hf O O Hf O O Hf Hf O O Hf O O O O Hf Hf O O O O Hf O Hf O O Hf O O O Hf O O O Hf O Hf O O Hf O Sc O O Sc La O O La La O O La O Sc O O O O Sc", "tags": "11100011111001000110111001011001110001011000001100101011000001110010000121212211121221122211111221212111221211112122221122111122221211222222112111111111111111111111", "positions_angstrom": [[6.044, 1.973, 12.622], [3.126, 4.597, 11.214], [6.458, 7.35, 9.205], [1.159, 3.825, 5.982], [6.919, 7.622, 5.998], [6.469, 1.469, 6.219], [10.147, 4.046, 9.844], [10.398, 4.253, 11.417], [9.776, 0.942, 10.022], [7.458, 0.095, 11.14], [3.524, 8.828, 11.291], [8.874, 3.632, 6.308], [10.361, 4.846, 8.483], [4.656, 4.543, 14.623], [3.841, 4.795, 5.786], [1.033, 4.197, 7.569], [7.846, 0.888, 6.897], [6.241, 1.248, 11.224], [4.368, 9.565, 10.088], [4.77, 3.497, 5.387], [8.341, 6.764, 11.633], [10.048, 2.892, 12.232], [3.486, 6.174, 11.294], [8.081, 8.376, 6.882], [1.217, 0.791, 8.219], [9.368, 7.959, 11.498], [1.856, 8.238, 7.4], [3.473, 7.495, 12.264], [0.486, 0.006, 9.41], [8.982, 2.022, 6.601], [10.392, 9.069, 8.851], [7.427, 6.878, 12.993], [5.524, 8.447, 9.914], [4.698, 7.298, 13.305], [2.26, 1.358, 7.116], [3.602, 4.779, 7.385], [3.718, 9.927, 8.609], [8.188, 1.019, 9.968], [2.317, 4.683, 5.194], [7.186, 2.298, 10.334], [1.279, 3.429, 15.414], [7.567, 8.204, 8.441], [1.594, 2.268, 5.967], [10.159, 4.002, 5.356], [4.715, 6.122, 5.464], [6.066, 3.047, 6.27], [3.939, 3.699, 12.3], [4.924, 0.511, 10.625], [0.318, 7.854, 7.875], [0.245, 6.421, 8.649], [1.398, 10.219, 10.674], [8.157, 9.908, 6.34], [10.261, 3.206, 14.82], [4.162, 3.597, 8.327], [1.502, 4.548, 11.48], [3.798, 3.362, 13.904], [7.372, 3.883, 5.746], [3.384, 2.216, 7.928], [7.768, 0.681, 8.482], [3.17, 9.232, 7.233], [5.41, 7.195, 6.474], [3.752, 4.011, 9.83], [7.268, 6.501, 10.367], [9.776, 2.15, 13.648], [5.585, 6.609, 7.989], [2.811, 0.039, 6.34], [8.212, 2.077, 14.057], [9.612, 7.793, 6.754], [8.996, 4.578, 7.63], [4.389, 8.449, 6.542], [5.712, 3.369, 7.842], [4.243, 1.918, 14.472], [4.352, 10.295, 23.125], [9.236, 5.339, 11.892], [5.825, 10.296, 21.74], [0.689, 1.686, 18.124], [3.06, 8.553, 23.497], [8.345, 6.794, 21.546], [5.63, 7.882, 15.907], [7.267, 8.494, 19.906], [0.724, 5.097, 18.212], [8.348, 3.295, 21.547], [9.658, 1.485, 19.453], [4.352, 3.296, 23.128], [6.936, 5.048, 22.032], [4.76, 3.303, 17.9], [6.238, 8.318, 14.17], [5.82, 6.797, 21.738], [0.253, 1.545, 23.548], [0.253, 8.547, 23.55], [5.884, 1.571, 18.122], [10.052, 6.757, 17.9], [8.642, 3.34, 19.485], [6.988, 10.206, 17.951], [1.942, 5.273, 19.851], [3.099, 10.296, 21.539], [5.5, 8.544, 23.553], [1.921, 8.528, 19.782], [9.604, 3.295, 23.128], [1.633, 2.019, 16.134], [1.686, 5.05, 22.026], [1.903, 1.425, 19.876], [0.47, 8.995, 15.946], [7.129, 1.577, 19.868], [1.69, 1.548, 22.025], [0.568, 6.799, 21.735], [4.45, 8.592, 19.279], [6.94, 1.546, 22.033], [9.938, 3.462, 17.687], [4.466, 1.46, 19.665], [3.246, 10.311, 19.362], [8.569, 6.796, 19.385], [5.824, 3.297, 21.741], [9.766, 5.029, 19.687], [1.689, 8.548, 22.023], [0.573, 10.297, 21.734], [0.251, 5.047, 23.55], [5.498, 5.047, 23.554], [1.443, 4.836, 16.167], [3.465, 3.284, 19.49], [9.602, 6.796, 23.128], [8.35, 10.29, 21.547], [4.502, 5.046, 19.811], [9.675, 8.941, 19.018], [4.615, 6.42, 17.717], [8.309, 10.322, 19.461], [3.097, 3.298, 21.544], [9.607, 10.294, 23.127], [8.311, 5.048, 23.501], [8.313, 1.548, 23.502], [6.335, 0.96, 14.372], [3.057, 5.052, 23.497], [2.147, 7.676, 13.177], [7.276, 5.026, 19.927], [6.938, 8.546, 22.031], [3.093, 6.805, 21.542], [0.572, 3.298, 21.735], [3.061, 1.549, 23.496], [4.349, 6.798, 23.126], [5.501, 1.546, 23.554], [0.759, 8.433, 17.924], [9.549, 1.039, 16.776], [8.311, 8.545, 23.504], [3.394, 6.784, 19.41], [7.218, 6.698, 17.976], [8.41, 2.923, 16.26], [10.418, 0.66, 13.789], [6.567, 1.734, 16.113], [9.489, 10.19, 15.463], [3.05, 0.204, 15.676], [1.757, -0.15, 17.835], [2.201, 3.544, 14.09], [6.89, 4.477, 13.49], [3.558, 6.342, 15.743], [7.685, 4.52, 15.347], [4.345, 0.195, 17.454], [0.542, 9.147, 12.384], [2.12, 6.886, 17.705], [6.016, 8.327, 18.002], [5.05, 9.936, 14.137], [1.888, 3.33, 18.291], [7.654, 9.796, 14.515], [7.329, 3.277, 17.965], [5.964, 4.973, 18.358]]}, "run_times": ["melt and quench of 2 cells with the learned potential PET-MAD, 64 runs (164 atoms): 2,180 to 5,998 s each on 4 vCPUs (AMD EPYC, Intel Xeon).", "r²SCAN relaxation, 128 runs (164 atoms): 141 to 934 s each on 16 vCPUs (AMD EPYC, Intel Xeon).", "HSE06 single point, 4 runs (164 atoms): 595 to 769 s each on 16 vCPUs (AMD EPYC, Intel Xeon)."]}